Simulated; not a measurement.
{"formula": "Lu6WO12", "space_group": "R-3", "property": "point defect", "of": {"defect": "Lu vacancy"}, "method": {"name": "r²SCAN supercell at one k-point, searched from several starting structures in PBEsol, corrected for its size, and set against HSE06's band edges", "program": "VASP 6.6.1, with our DFT code for the band edges and the permittivity, and pydefect 0.10.1 for the correction"}, "notes": ["Charges from +3 to −3 were calculated, in a supercell of 76 atoms whose images lie 9.6 Å apart. There, at one mean-value k-point, away from Γ, VASP relaxed 51 defect structures with PBEsol, and then, with r²SCAN, the best at each charge that the defect held. A relaxation stops, often at its first step in the second functional, once it is predicted to gain under 4 meV more in the first or 8 meV in the second, and that gain is counted. One that runs out of steps may have up to 50 meV left. The size correction (after Kumagai and Oba) uses a static permittivity of 18 to 27 by axis.", "The band edges are HSE06's, by our DFT code, 4.3 eV apart. Aligned by the mean electrostatic potential, HSE06's valence-band top lies 0.96 eV below r²SCAN's, and its conduction-band bottom 0.40 eV above r²SCAN's, whose gap is 2.96 eV with the supercell's settings. These values leave out spin–orbit coupling, which narrows the ground state's gap by 0.24 eV. Unless it is said below, a deep level stays put while those edges move, so its depth changes by that edge's shift.", "At a charge of −1 or above, the vacancy's holes can bond the anions around it in many ways. So further starting structures brought those anions together, or moved one towards the empty site. The most promising new structures, if any, were also relaxed in r²SCAN, and count where it finds them clearly lower. A still lower one isn't ruled out.", "Each charge's spin was chosen at a k-point that splits degenerate levels, and in PBEsol unless another came close there, so a higher one may be the true one. Only the nearest neighbours are listed, so longer bonds may be left out.", "The remaining notes are on the crystal's structure and ground state.", "In a wide-gap oxide of Ti, V, Nb, Ta, Mo or W, the gap in r²SCAN is typically 0 to 15% below the measured edge of absorption, by our tests.", "With spin–orbit coupling a gap in r²SCAN is usually too narrow, so it needn't be nearer the real one than the gap without."], "caution": "Some of these results are doubtful; see the notes after them.", "structure": {"cell": {"a": 9.601, "c": 9.118}, "sites": [["Lu", "18f", 0.0395, 0.2535, 0.6422], ["W", "3a", 0, 0, 0], ["O", "18f", 0.0301, 0.2209, 0.3981], ["O", "18f", 0.0338, 0.1836, 0.8852]], "relaxed_in": "r²SCAN", "starting_structure": "a calculated one from the Alexandria database"}, "values": {"stable_charges": null, "transition_levels": null, "formation_energy_with_fermi_level_at_valence_band_top_eV": null, "formation_energy_with_fermi_level_in_mid_gap_eV": null}, "ground_state": {"method": "r²SCAN", "program": "our DFT code", "energy_above_hull_meV_per_atom": 0, "magnetic_order": "none"}, "notes_on_the_results": {"notes": ["The defect's levels aren't settled, since r²SCAN puts Lu's 4f levels so high that they make much of the valence-band top, and would take a hole that belongs elsewhere.", "What follows is what came out all the same, and none of it is settled. As the Fermi level rises through the gap, the defect's charge goes from +2 to +1, then −1, then −2, then −3. (+2/+1) lies 0.90 eV above the valence-band top and 3.42 eV below the conduction-band bottom. (+1/−1) lies 1.43 eV above the valence-band top and 2.88 eV below the conduction-band bottom. It takes more than one electron at once (negative U), and there the charge 0 lies 0.15 eV higher. (−1/−2) lies 1.59 eV above the valence-band top and 2.72 eV below the conduction-band bottom. (−2/−3) lies 1.64 eV above the valence-band top and 2.67 eV below the conduction-band bottom.", "At a charge of −3, its 6 nearest O (at first 2.14 to 2.35 Å away) move by up to 0.4 Å outwards. At a charge of −2, with one unpaired electron and 51% of the atoms' spin on two O, its 6 nearest O (at first 2.14 to 2.35 Å away) move by up to 0.3 Å outwards. At a charge of −1, with two unpaired electrons and 73% of the atoms' spin on four O, its 6 nearest O (at first 2.14 to 2.35 Å away) move by up to 0.3 Å outwards. At a charge of +1, one O atom nearby moves 2.0 Å, into the empty site, and then has 2 O at 1.46 to 1.50 Å. At a charge of +2, with one unpaired electron and 66% of the atoms' spin on three O, one O atom nearby moves 2.2 Å, into the empty site, and then has 2 O at 1.40 to 1.44 Å.", "Formation energy, not settled: 3.45 eV with the Fermi level in mid-gap (2.93 eV at the valence-band top and −3.02 eV at the conduction-band bottom), under the conditions of growth that favour the defect most, with a chemical potential, counted from the element at 0 K, of −8.05 eV for Lu, in equilibrium with O₂ gas at 1000 K and 1 bar and solid Lu₂WO₆ from the Materials Project. Under the conditions that favour it least, it costs 3.61 eV more. Where the energy is below zero, the defect would form until it had moved the Fermi level.", "At a charge of −2 the defect can capture an electron from the conduction-band bottom, which frees 2.67 eV. Its luminescence isn't settled, since its levels aren't, so these numbers are only for information. The atoms then move, by 1.8 amu^½ Å in mass-weighted distance, and give 0.62 eV to phonons, so the emission peaks at 2.05 eV. Of that relaxation, 0.37 eV is the correction for the cell's size, mostly for the ions' polarisation beyond it. The motion and its forces are only those within the cell. By the forces that set off that motion, the phonons' mean energy is 53 meV, and so the Huang–Rhys factor is 12. That makes the band 0.43 eV wide at half its height in the cold, and 0.49 eV at 300 K. The two states' parabolas cross 1.7 eV up, which is the classical barrier to capture without light. Any error in HSE06's gap passes into these energies."], "on_the_method": {"known_error": "This sort of defect wasn't checked systematically, but donors' levels deeper than 0.1 eV were 0.4 eV from measured ones on average, and anion vacancies' 0.6 eV; formation energies were 0.5 eV off for Schottky and Frenkel pairs, nearly all in halides, and a like calculation of neutral oxygen vacancies was 0.8 eV off."}}, "run_times": {"this_property": ["Our DFT code, r²SCAN single point (19 atoms, 54 k-points): 7 s on 4 vCPUs (AMD EPYC 9R45).", "Our DFT code, HSE06 single point with band energies (19 atoms, 3×3×3 k-mesh, bands at 4 k-points): 88 s on 16 vCPUs (AMD EPYC).", "Our DFT code, r²SCAN single point with band energies (19 atoms, 100 k-points, bands at 4 k-points): 15 s on 4 vCPUs (AMD EPYC).", "Our DFT code, r²SCAN DFPT Γ-point phonons, permittivity and Born charges with their ground state (19 atoms, 54 k-points, further k-points of its own for the field's response): 4.3 min on 4 vCPUs (Intel Xeon Platinum 8488C).", "pydefect, finite-size charge corrections, 67 runs: 2 to 7 s each on 4 vCPUs, summing to 3.4 min.", "Its runs, timed or not, include those on the perfect crystal, and any on an element, but not those behind its hull of competing phases."]}}